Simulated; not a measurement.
{"formula": "RbLiPbCl4", "space_group": "P2_1/m", "property": "Bader charges", "method": {"name": "r²SCAN+rVV10, with Bader's analysis of the density", "program": "our DFT code", "known_error": "In our tests on over 100 crystals, our DFT code's and VASP's mean charges of an element differed by 0.01 e in the median, and by about 0.3 e at most, in perchlorates, where our DFT code's match a calculation with all the electrons."}, "notes": ["A Bader charge is not an oxidation state: in a salt it's usually smaller, and in an alloy it also counts how the atoms share the space.", "Our own script averages the atoms' charges, and gives any maximum of the density on a bond between two like atoms of a non-metal or metalloid to those atoms.", "The values leave out spin–orbit coupling.", "The remaining notes are on the crystal's structure and ground state.", "Without spin–orbit coupling, the gap in r²SCAN+rVV10 of a halide of Tl or Pb is typically about 10% too narrow.", "With spin–orbit coupling a gap in r²SCAN+rVV10 is usually too narrow, so it needn't be nearer the real one than the gap without."], "structure": {"cell": {"a": 6.638, "b": 6.803, "c": 8.874, "beta": 109.5}, "sites": [["Rb", "2e", 0.2357, 0.25, 0.4353], ["Li", "2e", 0.7185, 0.25, 0.8116], ["Pb", "2e", 0.2724, 0.25, 0.9461], ["Cl", "2e", 0.9186, 0.25, 0.6472], ["Cl", "2e", 0.9268, 0.25, 0.0752], ["Cl", "4f", 0.48, 0.5052, 0.7736]], "relaxed_in": "r²SCAN+rVV10", "starting_structure": "a calculated one from the Alexandria database"}, "values": {"mean_charges_e": {"Rb": 0.87, "Li": 0.89, "Pb": 1.35, "Cl": -0.78}, "mean_basin_volumes_Å3": {"Rb": 28.5, "Li": 3.3, "Pb": 23.6, "Cl": 33.2}}, "ground_state": {"method": "r²SCAN+rVV10", "program": "our DFT code", "energy_above_hull_meV_per_atom": 37, "magnetic_order": "none"}, "run_times": {"this_property": ["Our DFT code, r²SCAN+rVV10 single point with Bader charges (14 atoms, 96 k-points): 7 s on 16 vCPUs (Intel Xeon)."]}}